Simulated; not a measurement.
{"formula": "Ca3Pd4Zn4", "space_group": "Immm", "property": "orbital make-up of the electronic states", "method": {"name": "r²SCAN, with Löwdin's projections of the states", "program": "our DFT code", "known_error": "In our tests on 61 crystals, our DFT code and VASP agreed within 0.05 eV on a centre and 1 point on a share nine times in ten, but another choice of orbitals often changes a share by 10 to 60% of itself, and typically moves a centre by 0.1 eV, or by 0.3 for an early metal's d and 0.7 for a metal's p."}, "notes": ["Our DFT code projects the states on free atoms' orbitals, made orthogonal by Löwdin's method, and our own script averages over energy, so counts and shares are approximate.", "A shell's centre is the mean energy of the middle 80% of its filled states, over all its element's atoms, and its marks are the means around their 10% and 90% points. Its count includes its share of the bonds, so a formally empty shell has one too.", "In our tests against measurement (in arXiv:1505.05245 and arXiv:2007.11150), r²SCAN put the d states of Zn and Cd 1.6 to 3.2 eV too high.", "Energies are from the Fermi level, and states are counted down to −12 eV, or −17 for Zn 3d. A shell may have gaps between its marks, so its centre is a mean and needn't be a level. Weight in a distant band can pull a mark far out, and the centre too.", "Densities of states are of both spins, and are converged to about 5%, except beside narrow peaks and in dips. Those at the Fermi level are averaged over about 0.1 eV, so beside a steep edge they take in its tail.", "The empty d shell of Ca is projected on for the shares, and not for the counts.", "The d shell of Ca is wide enough to take in part of the neighbours' states, so its weight at the Fermi level can be too high."], "caution": "Some of these results are doubtful; see the notes after them.", "structure": {"cell": {"a": 3.95, "b": 4.222, "c": 26.457}, "sites": [["Ca", "2a", 0, 0, 0], ["Ca", "4j", 0.5, 0, 0.3534], ["Pd", "4i", 0, 0, 0.4496], ["Pd", "4j", 0.5, 0, 0.1921], ["Zn", "4i", 0, 0, 0.2519], ["Zn", "4j", 0.5, 0, 0.098]], "relaxed_in": "r²SCAN", "starting_structure": "a calculated one from the Alexandria database"}, "values": {"filled_shells": {"Pd 4d": {"electrons_per_atom": 9.7, "centre_eV": -3.02, "lower_mark_eV": -4.2, "upper_mark_eV": -2.0}, "Zn 3d": {"electrons_per_atom": 10.0, "centre_eV": -7.37, "lower_mark_eV": -7.6, "upper_mark_eV": -7.1}}, "states_at_the_fermi_level_per_eV_per_atom": 0.38, "mean_states_per_eV_per_atom_in_ranges_from_the_fermi_level": {"−1.5 to 0 eV": 0.33, "−0.3 to 0 eV": 0.34, "0 to 0.3 eV": 0.38, "0 to 1.5 eV": 0.48}, "shares_at_the_fermi_level_percent": {"Ca 3d": 24, "Pd 4d": 14, "Zn 3d": 1, "the rest": 62}, "states_at_the_fermi_level_per_eV_per_atom_of_its_element": {"Ca 3d": 0.33, "Pd 4d": 0.14, "Zn 3d": 0.007}}, "ground_state": {"method": "r²SCAN", "program": "our DFT code", "energy_above_hull_meV_per_atom": 74, "magnetic_order": "none"}, "notes_on_the_results": {"notes": ["Within 1.5 eV of the Fermi level the density of states, per eV and atom and averaged over about 0.1 eV, is highest (0.57) at +1.25 eV. Within 1.5 eV of the Fermi level it is lowest (0.25) at −0.70 eV.", "The rest of the states lies in shells that aren't named, such as most elements' outer s, or in no orbital, as between the atoms. At the Fermi level it is so large that the named shells are a poor description. Most metals' empty p shells aren't projected on, so their neighbours' counts and shares take in part of that weight."]}, "run_times": {"this_property": ["Our DFT code, r²SCAN single point with density of states, 2 runs (11 atoms, 9×9×9 k-mesh, 17×17×17 k-mesh for the density of states): 68 to 71 s each on 16 vCPUs (AMD EPYC).", "Of these, the runs added for the analysis of the shells (methods run: r²SCAN) used 19 vCPU-minutes.", "Of these, the runs added for the analysis of the Fermi level (methods run: r²SCAN) used 18 vCPU-minutes.", "A calculation may also rest on runs that weren't added for it."]}}